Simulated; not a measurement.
{"formula": "LaGd2Mg3CdIn2", "space_group": "Amm2", "property": "electric field gradients and quadrupole couplings", "method": {"name": "r²SCAN", "program": "dft", "known_error": "In our tests on 74 crystals, none a known magnet or with a U, 83 quadrupole couplings lay typically 10% from the measured ones, but small ones can be far off, and in four salts with nearly degenerate d orbitals Fe's Mössbauer splittings were mostly 1.6 to 3 times too large."}, "notes": ["The gradients are for atoms at rest. Vzz is the tensor's principal value of largest size. A coupling is the size of eQVzz/h, for the isotope's tabulated quadrupole moment Q (Stone, IAEA, INDC(NDS)-0833, 2021). A site's number counts its element's sites in the structure's order.", "Spin–orbit coupling is left out, which can move the gradients at and beside Gd and In. In our tests it moved some heavy elements' by next to nothing, and Bi's in Bi₂Se₃ by over half.", "The gradient at Gd is less sure than the known error says: in our tests on three metals, Gd's was 0.4 to 1.6 times the measured one.", "The gradients are those of the magnetic state, whose order, uneven filling of the orbitals or slight distortion can give a site a gradient or an asymmetry that the structure's symmetry forbids. Where it makes a site's atoms differ, the largest is given. An NQR line leaves out the hyperfine field of that order, which would split it.", "The remaining notes are on the crystal's structure and ground state.", "r²SCAN can choose the wrong magnetic order in a metal."], "caution": "Some of these results are doubtful; see the notes after them.", "structure": {"cell": {"a": 4.733, "b": 13.386, "c": 7.588}, "sites": [["La", "2a", 0, 0, 0], ["Gd", "4d", 0, 0.2123, 0.3661], ["Mg", "2b", 0.5, 0, 0.3358], ["Mg", "4e", 0.5, 0.1199, 0.6937], ["Cd", "2a", 0, 0, 0.5639], ["In", "4e", 0.5, 0.1705, 0.0782]], "relaxed_in": "r²SCAN", "starting_structure": "a calculated one from the Open Quantum Materials Database"}, "values": {"sites": {"La": {"Vzz_1e21_V_per_m2": 8.7, "asymmetry": 0.82, "isotope": "139La", "quadrupole_coupling_size_MHz": 43.4, "highest_NQR_line_MHz": 8.63}, "Gd": {"Vzz_1e21_V_per_m2": -10.9, "asymmetry": 0.73, "isotope": "155Gd", "quadrupole_coupling_size_MHz": 334, "highest_NQR_line_MHz": 181}, "Mg1": {"Vzz_1e21_V_per_m2": 0.22, "asymmetry": 0.72, "isotope": "25Mg", "quadrupole_coupling_size_MHz": 1.06, "highest_NQR_line_MHz": 0.294}, "Mg2": {"Vzz_1e21_V_per_m2": 0.13, "asymmetry": 0.01, "isotope": "25Mg", "quadrupole_coupling_size_MHz": 0.627, "highest_NQR_line_MHz": 0.188}, "Cd": {"Vzz_1e21_V_per_m2": -3.16, "asymmetry": 0.15}, "In": {"Vzz_1e21_V_per_m2": -8.49, "asymmetry": 0.36, "Vzz_axis": "along a", "isotope": "115In", "quadrupole_coupling_size_MHz": 158, "highest_NQR_line_MHz": 26.1}}}, "ground_state": {"method": "r²SCAN", "program": "dft", "energy_above_hull_meV_per_atom": 0, "magnetic_order": "antiferromagnetic"}, "notes_on_the_results": {"notes": ["By Löwdin's projections, In's p orbital along the axis of Vzz holds 1.02 electrons, and the two across it 1.02 each on average. These counts move charge from anions to cations, so they compare only between sites with like neighbours, and to about 0.03 electron. In our tests an imbalance of under 0.2 electron followed the gradient poorly.", "At La, Gd, Mg1, Mg2 and Cd, a coarser mesh of k-points may change the gradient by up to a quarter, or by 0.04 × 10²¹ V/m² where it is small.", "Where the asymmetry is near 1, Vzz's sign and axis say little."]}, "run_times": {"this_property": ["r²SCAN single point with electric field gradients, 2 runs (18 atoms, spin-polarised): 85 s (192 k-points) and 2.5 min (392 k-points) on 16 vCPUs (Intel Xeon).", "r²SCAN single point (18 atoms, 192 k-points, spin-polarised): 2.0 min on 16 vCPUs (Intel Xeon).", "Together these used 95 vCPU-minutes."]}}